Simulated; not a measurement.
{"formula": "Ca2InSn", "space_group": "P4/mmm", "property": "electric field gradients and quadrupole couplings", "method": {"name": "r²SCAN", "program": "dft", "known_error": "In our tests on 74 crystals, 83 quadrupole couplings of various elements lay typically 10% from the measured ones, and within 25% four times in five, though small ones can be far off."}, "notes": ["The gradients are for atoms at rest. Vzz is the tensor's principal value of largest size. A coupling is the size of eQVzz/h, for the isotope's tabulated quadrupole moment Q (Stone, IAEA, INDC(NDS)-0833, 2021).", "Spin–orbit coupling is left out, which can move the gradients at and beside In and Sn. In our tests it moved some heavy elements' by next to nothing, and Bi's in Bi₂Se₃ by over half."], "caution": "Some of these results are doubtful; see the notes after them.", "structure": {"cell": {"a": 3.884, "c": 7.514}, "sites": [["Ca", "2g", 0, 0, 0.2532], ["In", "1c", 0.5, 0.5, 0], ["Sn", "1d", 0.5, 0.5, 0.5]], "relaxed_in": "r²SCAN", "starting_structure": "a calculated one from the Alexandria database"}, "values": {"sites": {"Ca": {"Vzz_1e21_V_per_m2": 0.0}, "In": {"Vzz_1e21_V_per_m2": 5.46, "asymmetry": 0.0, "Vzz_axis": "along c", "isotope": "115In", "quadrupole_coupling_size_MHz": 102, "highest_NQR_line_MHz": 17.0}, "Sn": {"Vzz_1e21_V_per_m2": -1.39, "asymmetry": 0.0}}}, "ground_state": {"method": "r²SCAN", "program": "dft", "energy_above_hull_meV_per_atom": 82, "magnetic_order": "none"}, "notes_on_the_results": {"notes": ["At In, a coarser mesh of k-points changes the gradient by 7%.", "By Löwdin's projections, In's p orbital along the axis of Vzz holds 0.71 electrons, and the two across it 0.81 each on average. These counts move charge from anions to cations, so they compare only between sites with like neighbours, and to about 0.03 electron. In our tests an imbalance of under 0.2 electron followed the gradient poorly.", "At Ca, Vzz is under 0.005 in size, and is counted as zero.", "At Sn, a coarser mesh of k-points may change the gradient by up to a quarter, or by 0.04 × 10²¹ V/m² where it is small.", "The remaining notes are on the crystal's structure and ground state.", "Another structure of this formula, one from Alexandria in space group P2_1/m, lies 64 meV per atom below the crystal."]}, "run_times": {"this_property": ["r²SCAN single point with electric field gradients (4 atoms, 8,820 k-points): 7 s on 16 vCPUs (AMD EPYC).", "r²SCAN single point with electric field gradients (4 atoms, 3,388 k-points): 13 s on 4 vCPUs (AMD EPYC).", "r²SCAN single point (4 atoms, 1,728 k-points): 12 s on 4 vCPUs (AMD EPYC).", "Together these used 3.5 vCPU-minutes."]}}